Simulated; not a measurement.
{"formula": "NbNi4Au", "space_group": "F-43m", "property": "plasma frequency and Fermi velocity", "method": {"name": "r²SCAN", "program": "The DFT code and BoltzTraP2 26.3.1", "known_error": "In our tests on 28 metals, its plasma frequencies missed the measured ones by 13% in the median and were mostly too high, most of all in the magnets Fe and FeSn, at 1.7 and 2.6 times the measured."}, "notes": ["BoltzTraP2 interpolated the bands from 256 irreducible k-points. The sums over the Fermi surface are at 300 K, without spin–orbit coupling. The plasma frequency is Drude's, unscreened. All electrons are taken to have one mean free path λ, which isn't calculated. Correlations that make electrons heavier are left out."], "values": {"plasma_frequency_eV": 2.26, "rms_fermi_velocity_1e5_m_per_s": 2.14, "resistivity_times_mean_free_path_1e-16_ohm_m2": 22.7}, "structure": {"cell": {"a": 6.682}, "sites": [["Nb", "4a", 0, 0, 0], ["Ni", "16e", 0.6251, 0.6251, 0.6251], ["Au", "4c", 0.25, 0.25, 0.25]], "relaxed_in": "r²SCAN", "starting_structure": "a calculated one from the Alexandria database"}, "ground_state": {"method": "r²SCAN", "program": "dft", "energy_above_hull_meV_per_atom": 0, "magnetic_order": "none"}, "notes_on_the_results": {"notes": ["On their own k-mesh, these sums have 0.53 states per eV and atom at the Fermi level."]}, "run_times": {"this_property": ["r²SCAN single point with band energies, 5 runs (6 atoms, 9×9×9 k-mesh): from 17 s (bands at 45 k-points) to 42 s (bands at 320 k-points) on 4 vCPUs (AMD EPYC), summing to 2.3 min.", "BoltzTraP2, band interpolation and Boltzmann transport, 3 runs (6 atoms, 4 bands): from 5 s (104 irreducible k-points) to 6 s (45 irreducible k-points) on 4 vCPUs (AMD EPYC), summing to 16 s.", "Together these used 10 vCPU-minutes."]}}